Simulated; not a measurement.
{"formula": "YScN2", "space_group": "P4/mmm", "property": "surface energy and band edges", "of": {"face": "(1 0 0)", "termination": "half a plane of YN, with ScN at 1.67 Å beneath it as cut"}, "method": {"name": "r²SCAN on a slab, with HSE06 for the band edges that are marked so", "program": "dft", "known_error": "In our tests on ten faces, ionisation energies were on average 0.4 eV off in HSE06 and 0.8 in r²SCAN, and up to 1.1 and 1.7 too low (MgO), and seven faces' affinities 0.3 and 0.4 eV off on average, and up to 0.9 and 1.2; the surface energy is untested."}, "notes": ["The cut leaves half of one plane on each side, and a face that ends in a whole plane can have very different values.", "The cut breaks 12.7 Sc–N (2.36 Å) and 12.7 Y–N (2.36 Å) bonds per nm², for the two new faces together.", "The slab is bare and stoichiometric. A learned potential (PET-OMat) chose its cut and starting positions, from which r²SCAN relaxed it, with its middle held. A reconstruction may have been missed."], "caution": "The crystal's structure or ground state is in some doubt; see the notes after the results.", "values": {"surface_energy_J_per_m2": 1.62, "ionisation_energy_eV": 2.83, "electron_affinity_eV": 2.4, "ionisation_energy_hse06_eV": 3.17, "electron_affinity_hse06_eV": 2.18, "gap_at_face_eV": 0.43, "tensile_surface_stress_averaged_over_directions_N_per_m": 0.6, "outer_atoms_move_out_from_slab_middle_A": {"Y": -0.13, "N": -0.36}}, "structure": {"cell": {"a": 3.34, "c": 4.71}, "sites": [["Y", "1a", 0, 0, 0], ["Sc", "1d", 0.5, 0.5, 0.5], ["N", "1b", 0, 0, 0.5], ["N", "1c", 0.5, 0.5, 0]], "relaxed_in": "r²SCAN", "starting_structure": "a calculated one from the Open Quantum Materials Database", "slab": {"atoms": 56, "thickness_A": 23.4, "surface_cell": {"a": 4.71, "b": 6.68, "gamma": 90.0}}}, "ground_state": {"method": "r²SCAN", "program": "dft", "energy_above_hull_meV_per_atom": 97, "magnetic_order": "none"}, "notes_on_the_results": {"notes": ["The remaining notes are on the crystal's structure and ground state.", "Another structure of this formula, one from the Materials Project in space group R-3m, lies 39 meV per atom below the crystal.", "In r²SCAN, a gap as narrow as this crystal's is often half the real one, or less."]}, "run_times": {"this_property": ["The learned potential PET-OMat, first guess at the structure, which DFT may not use (4 atoms): 7 s on 4 vCPUs (Intel Xeon).", "The learned potential PET-OMat, screening and relaxations of candidate slabs, 3 runs (at most 128 atoms): from 23 s (1 face) to 99 s (13 faces) on 16 vCPUs (Intel Xeon), summing to 2.5 min.", "r²SCAN relaxation in a fixed cell, 5 runs (cell with vacuum): from 8 s (20 atoms, 49 k-points, 4 steps) to 25 s (56 atoms, 20 k-points, 5 steps) on 16 vCPUs (AMD EPYC), summing to 75 s.", "r²SCAN relaxation in a fixed cell (12 atoms, 49 k-points, cell with vacuum, 4 steps): 20 s on 4 vCPUs (Intel Xeon).", "r²SCAN single point, 10 runs: from 7 s (4 atoms, 648 k-points) to 47 s (28 atoms, 36 k-points, cell with vacuum) on 4 vCPUs (Intel Xeon), summing to 3.4 min.", "r²SCAN single point, 3 runs (cell with vacuum): from 13 s (40 atoms, 30 k-points) to 23 s (56 atoms, 30 k-points) on 16 vCPUs (AMD EPYC), summing to 51 s.", "r²SCAN single point with band energies, 3 runs (cell with vacuum): from 11 s (20 atoms, 81 k-points, bands at 28 k-points) to 55 s (56 atoms, 30 k-points, bands at 22 k-points) on 16 vCPUs (AMD EPYC), summing to 93 s.", "r²SCAN single point with band energies, 2 runs (4 atoms, bands at 1 k-point): 5 s (256 k-points) and 6 s (432 k-points) on 4 vCPUs (Intel Xeon).", "HSE06 single point, 4 runs: from 7 s (4 atoms, 256 k-points) to 63 s (40 atoms, 12 k-points, cell with vacuum) on 16 vCPUs, summing to 1.8 min.", "Together these used 2.4 vCPU-hours.", "These runs were for 3 cuts of its faces together."]}}